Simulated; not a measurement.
{"reaction": "Ti(GeH3)Cl3 → TiCl3 + GeH3", "what": "Loss of GeH3 from trichloro(germyl)titanium as a radical, in the gas", "ligands": {"GeH3": "germyl"}, "about": "Each species is calculated as one uncharged molecule in vacuum, in its lowest form found, whatever its form in a real solid, liquid or vapour. Molecules are chosen to fill series, and some have never been made.", "series": ["Loss of GeH3 from M(GeH3)Cl3 as a radical, in the gas", "Loss of X from TiCl3X as a radical, in the gas"], "method": {"program": "The DFT code, in Gaussian basis sets, with all electrons and scalar relativity (X2C).", "structures": "Shapes, conformers and spins were searched with the learned potential OrbMol-v2. The lowest few of each spin were then relaxed in PBE0-D3(BJ), which also gave the harmonic vibrations. That used x2c-TZVPPall on C and H, and the energies' basis on other atoms.", "energies": "Single points on those structures, each with a search for lower electronic states, in x2c-TZVPPall (quadruple zeta from K on) with added diffuse functions, and with no counterpoise correction. Open shells are unrestricted, and so is a singlet where that lowers it. Each species has the spin that is lowest in ωB97M-V, which is the main method. ωB97M(2) is a double hybrid. Its second-order term can fail badly for a partly filled d shell, above all in the first row.", "CCSD(T)": "On restricted Hartree–Fock orbitals, in x2c-TZVPPall, plus MP2's change on going to x2c-QZVPPall with added diffuse functions. Hf to Hg instead have cc-pwCVTZ-PP and cc-pwCVQZ-PP, with core potentials. The valence is correlated, with any shells just under it, and the rest is frozen. It isn't extrapolated to a complete basis.", "thermal_terms": "An ideal gas at 1 bar, of rigid rotors with PBE0-D3(BJ)'s unscaled harmonic vibrations. The entropy of modes under about 100 cm⁻¹ is damped by Grimme's formula. Only one conformer counts, so entropies and free energies of floppy molecules are rough. All the methods share these terms, and the spin–orbit shift.", "charges_and_bond_orders": "Intrinsic charges and spin populations come from the DFT code's own form of intrinsic atomic orbitals, and bond orders are Wiberg–Mayer indices in similar orbitals.", "spin_orbit_coupling": "Only degenerate radicals' first-order lowering is counted, from their PBE0 orbitals, or for a free atom from the DFT code's built-in PBE atom."}, "check_against_measurements": "This reaction counts as unchecked, as the check had too few cases like it. On 30 measured transition metals' bond enthalpies (nearly all to F, Cl or methyl, and none of them to Zr or Hf), ωB97M-V is off by a mean of 18 kJ/mol (4.8%), and passes the marks that were set beforehand.", "check_of_the_search": "Of 139 random reactions that were searched again, with 2.5 times the effort and other random starts, 0 of 263 species and 2 of 32 saddles came out over 4 kJ/mol lower. The largest fall in a barrier was 41 kJ/mol (13%). The reaction enthalpies moved by a mean of 0.1 kJ/mol (0.04%). That leaves out 1 whose repeat hadn't ended.", "doubts": ["Some of these results are doubtful; see the notes after them."], "products_less_reactants": {"enthalpy_at_298_K_kJ_per_mol": {"ωB97M-V": 140.2, "PBE0-D3(BJ)": 153.3, "r²SCAN-D4": 170.1, "ωB97M(2)": 166.6, "CCSD(T)": 169.4}, "agreement": "The 5 values agree on its sign. They span 30 kJ/mol, or 21% of ωB97M-V's.", "its_parts_kJ_per_mol": {"ωB97M-V electronic energy": 147.6, "spin–orbit shift": 0.0, "PBE0-D3(BJ) zero-point energy": -8.6, "heating to 298 K": 1.2}, "PBE0-D3(BJ)_entropy_at_298_K_J_per_mol_K": 159, "ωB97M-V_Gibbs_energy_at_1_bar_kJ_per_mol": {"298 K": 93, "500 K": 59, "700 K": 27}, "D3(BJ)_dispersion's_part_of_PBE0's_value_kJ_per_mol": 12.1}, "the_broken_bond_in_PBE0-D3(BJ)": {"ligand": "GeH3", "distances_Å": {"Ti–Ge": 2.579}, "bond_order": 0.92, "relaxed_force_constant_N_per_m": 117, "ligand's_intrinsic_charge_e": -0.13, "ligand's_Bader_charge_e": -0.14, "electronic_energy_to_part_the_unrelaxed_fragments_kJ_per_mol": 170, "their_relaxation_afterwards_kJ_per_mol": {"the rest": -8, "the ligand": -1}}, "ceilings_on_the_rate": {"method": "A rough ceiling, as no path was searched: the equilibrium constant, times the rate at which the two products would rejoin if every collision of hard spheres 5 Å across did so, and at most kT/h. A barrier to rejoining, a change of spin or the need to line up makes the real rate lower, perhaps by powers of ten. It's the forward rate alone, in the high-pressure limit, so a small molecule at a reactor's pressure can be far slower, and a surface far faster. The rates aren't checked against measurements, and an error of 10 kJ/mol changes one 8-fold at 300 °C. The methods share their entropies, whose error can be tenfold too, and isn't in the spread.", "200 °C": {"log10_of_the_rate_per_s": {"ωB97M-V": 2.7, "PBE0-D3(BJ)": 1.2, "r²SCAN-D4": -0.6, "ωB97M(2)": -0.2, "CCSD(T)": -0.6}, "spread_across_methods_in_powers_of_ten": 3.3, "in_ωB97M-V": {"set_by": "the products' parting", "ΔH_kJ_per_mol": 138, "log10_of_the_prefactor_of_exp(−ΔH/RT)_per_s": 17.9}}, "300 °C": {"log10_of_the_rate_per_s": {"ωB97M-V": 5.4, "PBE0-D3(BJ)": 4.2, "r²SCAN-D4": 2.6, "ωB97M(2)": 2.9, "CCSD(T)": 2.7}, "spread_across_methods_in_powers_of_ten": 2.7, "in_ωB97M-V": {"set_by": "the products' parting", "ΔH_kJ_per_mol": 137, "log10_of_the_prefactor_of_exp(−ΔH/RT)_per_s": 17.8}}, "400 °C": {"log10_of_the_rate_per_s": {"ωB97M-V": 7.2, "PBE0-D3(BJ)": 6.2, "r²SCAN-D4": 4.9, "ωB97M(2)": 5.2, "CCSD(T)": 5.0}, "spread_across_methods_in_powers_of_ten": 2.3, "in_ωB97M-V": {"set_by": "the products' parting", "ΔH_kJ_per_mol": 135, "log10_of_the_prefactor_of_exp(−ΔH/RT)_per_s": 17.7}}}, "species": [{"species": "Ti(GeH3)Cl3", "name": "trichloro(germyl)titanium", "formula": "H3Cl3GeTi", "spin": "singlet", "starts_relaxed": {"by the learned potential": 16, "by DFT, until clearly higher": 3}, "in_PBE0-D3(BJ)": {"bonds_to_the_centre": [{"ligand": "GeH3", "count": 1, "distances_Å": {"Ti–Ge": 2.579}, "bond_order": 0.92, "relaxed_force_constant_N_per_m": 117, "ligand's_intrinsic_charge_e": -0.13}, {"ligand": "Cl", "count": 3, "distances_Å": {"Ti–Cl": 2.167}, "bond_order": 1.04, "relaxed_force_constant_N_per_m": 260, "ligand's_intrinsic_charge_e": -0.32}], "angles_degrees": {"Cl–Ti–Cl": [117], "Cl–Ti–Ge": [100]}, "centre's_charge_e": {"intrinsic": 1.1, "Bader": 1.8}, "dipole_moment_D": 0.11, "highest_filled_level_eV": -7.88, "orbital_gap_eV": 4.57, "zero_point_energy_kJ_per_mol": 71.1, "entropy_at_298_K_J_per_mol_K": 404, "strongest_harmonic_infrared_bands_[cm⁻¹,km/mol]": [[520, 237], [750, 311], [874, 57], [2120, 62], [2141, 172]], "atoms_Å": "Ti 0.000 0.000 0.000; Ge -1.628 0.706 1.872; H -0.839 1.092 3.124; H -2.457 1.908 1.415; H -2.564 -0.456 2.211; Cl 1.144 1.827 -0.231; Cl 0.997 -1.669 0.957; Cl -1.409 -0.475 -1.577"}}, {"species": "TiCl3", "name": "titanium trichloride", "formula": "Cl3Ti", "spin": "doublet", "⟨S²⟩_in_ωB97M-V": 0.753, "starts_relaxed": {"by the learned potential": 16, "by DFT, until clearly higher": 5}, "in_PBE0-D3(BJ)": {"bonds_to_the_centre": [{"ligand": "Cl", "count": 3, "distances_Å": {"Ti–Cl": 2.19}, "bond_order": 0.99, "relaxed_force_constant_N_per_m": 248, "ligand's_intrinsic_charge_e": -0.4}], "angles_degrees": {"Cl–Ti–Cl": [120]}, "centre's_charge_e": {"intrinsic": 1.18, "Bader": 1.81}, "centre's_intrinsic_spin_population": 1.08, "dipole_moment_D": 0.0, "highest_filled_level_eV": -7.67, "orbital_gap_eV": 4.49, "zero_point_energy_kJ_per_mol": 9.9, "entropy_at_298_K_J_per_mol_K": 333, "strongest_harmonic_infrared_bands_[cm⁻¹,km/mol]": [[503, 340]], "atoms_Å": "Ti 0.000 0.000 0.000; Cl 0.498 -2.129 0.122; Cl -1.982 0.623 -0.694; Cl 1.484 1.506 0.572"}}, {"species": "GeH3", "name": "germyl radical", "formula": "H3Ge", "smiles": "[GeH3]", "spin": "doublet", "⟨S²⟩_in_ωB97M-V": 0.751}], "notes_on_the_results": {"doubts": ["ωB97M-V's reaction energy is 29 kJ/mol below CCSD(T)'s 177 (both electronic), so the main value is unsure."]}, "run_times": ["search over shapes, conformers and spins, with the learned potential OrbMol-v2, 3 runs (4 to 8 atoms): 14 to 38 s each on 4 vCPUs (AMD EPYC).", "PBE0-D3(BJ) relaxations and vibrations, in the DFT code, 3 runs (4 to 8 atoms): 54 to 696 s each on 4 vCPUs (AMD EPYC).", "single points in four functionals, with PBE0's charges and bond orders, in the DFT code, 3 runs (4 to 8 atoms): 15 to 217 s each on 4 vCPUs (AMD EPYC).", "CCSD(T) in a triple-zeta basis, and MP2 in a quadruple-zeta one, in the DFT code (8 atoms): 78 s on 16 vCPUs (AMD EPYC).", "CCSD(T) in a triple-zeta basis, and MP2 in a quadruple-zeta one, in the DFT code (4 atoms): 104 s on 8 vCPUs (AMD EPYC).", "CCSD(T) in a triple-zeta basis, and MP2 in a quadruple-zeta one, in the DFT code (4 atoms): 16 s on 4 vCPUs (AMD EPYC).", "PBE0-D3(BJ) single points of the two unrelaxed fragments, in the DFT code (4 atoms): 13 s on 4 vCPUs (AMD EPYC)."]}